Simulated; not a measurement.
{"formula": "Cs2SrCu2H6", "space_group": "R-3m", "property": "relaxed structure and formation energy", "method": {"name": "r²SCAN", "program": "dft", "known_error": "On compounds other than oxides and halides in our tests, it missed measured formation enthalpies by 0.06 eV per atom and volumes by 1.6% on average. Its competing phases and elements may have used any of our builds. Put on one zero, their energies agreed within 0.13 meV per atom in nine of ten, but about one magnetic run in fifty ended in another state."}, "notes": ["The hull is built from a list of measured and predicted phases of these elements, in the same method. Most of those were relaxed by a learned potential and then loosely by DFT, which in a few left the potential's cell as it was.", "In our tests the cohesive energies of 22 transition metals missed by 0.4 eV per atom on average, and a compound carries its elements' errors in proportion.", "The formation energy leaves out zero-point energy, which matters with so much hydrogen.", "The formation energy is relative to bcc Cs, fcc Sr (ferromagnetic in r²SCAN, unlike the real metal; the moments lower that metal by about 8 meV per Sr atom), fcc Cu and H₂ molecules.", "Our list of phases has no other structure of this formula, so none was compared.", "The gap in r²SCAN is typically 20 to 30% too narrow, by our tests."], "structure": {"cell": {"a": 6.098, "c": 19.729}, "sites": [["Cs", "6c", 0, 0, 0.2152], ["Sr", "3a", 0, 0, 0], ["Cu", "6c", 0, 0, 0.4089], ["H", "18h", 0.152, 0.848, 0.5894]], "relaxed_in": "r²SCAN", "before_relaxation": {"source": "a calculated one from the Alexandria database", "space_group": "R-3m", "cell": {"a": 6.082, "c": 20.509}, "sites": [["Cs", "6c", 0, 0, 0.2133], ["Sr", "3a", 0, 0, 0], ["Cu", "6c", 0, 0, 0.4073], ["H", "18h", 0.1539, 0.8461, 0.5902]]}}, "values": {"formation_energy_eV_per_atom": -0.232, "energy_above_hull_meV_per_atom": 98, "cohesive_energy_eV_per_atom": 2.5, "band_gap_eV": 1.96, "gap_is_direct": false, "least_direct_gap_eV": 1.98, "density_g_per_cm3": 3.82, "volume_Å3_per_atom": 19.25, "magnetic_order": "none", "dimensions_of_bonding": 3, "is_polar": false, "nearest_neighbours_Å": {"Cu–H": 1.61, "Sr–H": 2.45, "Cs–H": 3.16}, "neighbours": {"Cs": "9 H (6 at 3.16 and 3 at 3.33 Å)", "Sr": "6 H at 2.45 Å [SrH₆ octahedron, angles 85 to 95°]", "Cu": "3 H at 1.61 Å [CuH₃ trigonal plane]", "H": "1 Cu at 1.61 Å, 1 Sr at 2.45 Å and 3 Cs (2 at 3.16 and 1 at 3.33 Å)"}, "shortest_distances_of_other_pairs_Å": {"Cu–Cu": 3.59, "Cs–Cu": 3.62, "Sr–Cu": 3.82}, "lowest_mixture_of_other_formulas": [{"formula": "CsCuH2", "space_group": "C2/c", "share_of_atoms": 0.727, "formation_energy_eV_per_atom": -0.206, "structure_is_from": "our own calculations"}, {"formula": "SrH2", "space_group": "Pnma", "share_of_atoms": 0.273, "formation_energy_eV_per_atom": -0.661, "structure_is_from": "the Materials Project"}], "energy_above_that_mixture_meV_per_atom": 98}, "notes_on_the_results": {"notes": ["DFT reaches this structure both by itself and after a learned potential has taken the relaxation's first steps. No distortion of lower symmetry was looked for, except any that an order of spins or orbitals brings, so the crystal may be unstable against one.", "Through its 6 H, Sr shares corners with 6 Cu. Through its 3 H, Cu shares corners with 3 Sr. That count leaves out Cs.", "No moments survive from a start with parallel spins.", "The band gap is indirect, from a point near k = (0.31, 0.31, 0) to Γ. The least direct gap lies at the zone-boundary point k = (0, 0, 1.5). Here k is in the reciprocal axes of the conventional cell."]}, "run_times": {"relaxation_and_ground_state": ["The learned potential PET-MAD, first guess at the structure, which DFT may not use (11 atoms): 13 s on 4 vCPUs (AMD EPYC).", "r²SCAN single point, 3 runs (11 atoms): from 7 s (50 k-points, spin-polarised) to 13 s (196 k-points) on 4 vCPUs (Intel Xeon), summing to 31 s.", "r²SCAN relaxation, 3 runs (11 atoms): from 6 s (36 k-points, 4 steps) to 13 s (4×4×4 k-mesh, 10 steps) on 4 vCPUs (Intel Xeon), summing to 28 s.", "r²SCAN single point with band energies, 2 runs (11 atoms, 4×4×4 k-mesh): 13 s (bands at 49 k-points) and 15 s (bands at 33 k-points) on 4 vCPUs (Intel Xeon).", "Together these used 6.7 vCPU-minutes."]}}